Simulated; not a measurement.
{"formula": "BaNiTeO6", "space_group": "P312", "property": "piezoelectric response", "method": {"name": "r²SCAN+U (U = 2.4 eV on Ni), from the Berry phases and stresses of strained cells, the Born charges and the vibrations at Γ, at 0 K", "program": "dft", "known_error": "In our tests of r²SCAN on three crystals like wurtzite, d₃₃ was 2 to 20% from the measured one, and a soft crystal's coefficients, or those whose electrons' and atoms' parts largely cancel, can be much further off."}, "notes": ["The coefficients are the independent ones of one domain, in Voigt's notation, with x along a and y in the plane of a and b. e is for a held strain, and d for a free crystal. Both change sign in the inverted crystal.", "The values leave out spin–orbit coupling.", "The remaining notes are on the crystal's structure and ground state.", "In a compound of low-spin Fe, Co or Ni without moments, the gap in r²SCAN+U can be too wide as well as too narrow."], "values": {"largest_longitudinal_e_C_per_m2": 0.38, "largest_longitudinal_d_pC_per_N": 4.1, "largest_shear_d_pC_per_N": 9.7, "size_of_hydrostatic_d_pC_per_N": 0.0, "largest_longitudinal_g_mV_m_per_N": 38.3, "largest_thickness_coupling_k2_percent": 0.7, "largest_shear_thickness_coupling_k2_percent": 3.0, "largest_clamped_film_e31f_C_per_m2": 0.61, "largest_harvesting_figure_GPa": 3.5, "e_C_per_m2": {"e14": -0.14, "e22": -0.38}, "d_pC_per_N": {"d14": -7.5, "d22": -4.1}, "elastic_constants_GPa": {"C11": 213, "C12": 89.1, "C13": 59.5, "C33": 141, "C44": 38.4, "C15": -17.4}}, "structure": {"cell": {"a": 5.041, "c": 5.86}, "sites": [["Ba", "1a", 0, 0, 0], ["Ni", "1d", "1/3", "2/3", 0.5], ["Te", "1f", "2/3", "1/3", 0.5], ["O", "6l", 0.0077, 0.3851, 0.6831]], "relaxed_in": "r²SCAN+U (U = 2.4 eV on Ni)", "starting_structure": "a calculated one from the Alexandria database"}, "ground_state": {"method": "r²SCAN+U", "program": "dft", "energy_above_hull_meV_per_atom": 14, "magnetic_order": "none"}, "notes_on_the_results": {"notes": ["The longitudinal e is largest in size along the lattice's [1 −1 0], at −0.38 C/m². Of that, +0.15 comes from the electrons with the atoms held, and −0.53 from the atoms' shifts.", "A plate's most nearly longitudinal thickness vibration has a coupling k² of up to 0.7%, with the plate's normal along the lattice's [1 −1 0]. Along it, the static permittivity with the cell held is 11.7, and the stiffness against stretching is 213 GPa. A shear thickness vibration's k² is up to 3.0%, with the normal along (x, y, z) = (−0.90, 0.00, 0.44). Its motion is along (x, y, z) = (0.00, 1.00, 0.00), with an e of 0.37 C/m² in size and a stiffness at zero field of 43.8 GPa. The static permittivity along that normal is 11.1.", "In a film that its substrate holds in the plane, the transverse coefficient e₃₁,f, which is the charge on its faces for a stretch in the plane, is up to 0.61 C/m² in size, with the film's normal along the lattice's [1 −1 0]. With that normal, e₃₁,f is +0.61 C/m² for a stretch along (x, y, z) = (0.47, 0.82, −0.33), against +0.05 for one across that. Of the +0.61, −0.35 comes from the electrons with the atoms held, and +0.96 from the atoms' shifts. The harvesting figure e₃₁,f²/ε is up to 3.5 GPa, with the normal along the lattice's [1 −1 0], where the film's relative permittivity is 11.8.", "In size, the largest longitudinal d is 4.1 pC/N, along the lattice's [1 −1 0]. The largest voltage coefficient g of a plate with electrodes on its faces, which is d over the free crystal's permittivity, both along its normal, is 38.3 mV m/N, along the lattice's [1 −1 0]. The largest shear coefficient of any cut is 9.7 pC/N in size, with the field along (x, y, z) = (−0.93, 0.00, 0.36), and the shear in a plane that contains the field. The crystal isn't polar, so an equal pressure on all sides gives no polarisation."]}, "run_times": {"this_property": ["r²SCAN+U DFPT Γ-point phonons, permittivity and Born charges with their ground state (9 atoms, 150 k-points, 600-point k-mesh for the field's response in a reduced basis, 1,400-point k-mesh for the sum of the electric susceptibility): 12 min on 4 vCPUs (Intel Xeon 6975P-C).", "r²SCAN+U single point with Berry-phase polarisation, 5 runs (9 atoms, 294 k-points): 13 to 24 s each on 4 vCPUs (AMD EPYC), summing to 1.8 min.", "Together these used 56 vCPU-minutes."]}}